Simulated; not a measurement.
{"formula": "ScCu2In", "space_group": "Fm-3m", "property": "phonon-limited electrical resistivity", "method": {"name": "Harmonic phonons and their coupling to the electrons by linear response in r²SCAN, without spin–orbit coupling, and then the Boltzmann equation, whose result our own script scales to the converged plasma energy", "program": "dft", "known_error": "In our tests it gave 0.35 to 1.6 times the measured resistivities of 37 compounds, and typically 0.85 times."}, "notes": ["The mesh of phonons stands for a supercell 13 Å wide. The electrons' smearing of 0.4 eV, with which the phonons were calculated, can hide a weak charge-density wave. For the sums over the Fermi surface, the phonons and their coupling were interpolated onto a much denser mesh.", "The wire is a square one along an edge of the cubic cell, whose walls scatter every electron diffusely. Wires in other directions may differ: in our two tests on cubic metals, they gave up to 7% more in NiAl, and about twice as much in ReO₃.", "In our tests on 20 superconductors, λ in r²SCAN was typically 1.5 times the value inferred from experiment."], "caution": "Some of these results are doubtful; see the notes after them.", "values": {"resistivity_300K_microohm_cm": 14, "resistivity_rise_300K_percent_per_K": 0.36, "resistivity_77K_microohm_cm": 2.5, "resistivity_of_8nm_wire_along_best_of_three_axes_300K_microohm_cm": 25, "current_weighted_mean_free_path_300K_nm": 10, "drude_lifetime_300K_fs": 14, "electronic_thermal_conductivity_by_wiedemann_franz_300K_W_per_m_K": 52, "plasma_energy_eV": 5.0, "root_mean_square_fermi_speed_1e6_m_per_s": 0.63, "states_of_both_spins_at_fermi_level_per_eV_per_atom": 0.39, "electron_phonon_coupling_lambda": 0.29, "transport_electron_phonon_coupling": 0.32, "phonon_energy_below_which_half_of_the_transport_coupling_lies_meV": 12, "phonon_energy_below_which_half_of_the_resistivity_at_77K_lies_meV": 10}, "structure": {"cell": {"a": 6.362}, "sites": [["Sc", "4a", 0, 0, 0], ["Cu", "8c", 0.25, 0.25, 0.25], ["In", "4b", 0.5, 0.5, 0.5]], "relaxed_in": "r²SCAN", "starting_structure": "a measured one from the Crystallography Open Database"}, "ground_state": {"method": "r²SCAN", "program": "dft", "energy_above_hull_meV_per_atom": 9, "magnetic_order": "none"}, "notes_on_the_results": {"notes": ["The density of states is averaged over much less than 0.1 eV, and a mean over that range differs from it.", "In μΩ cm, the resistivity is 1207 times the transport coupling, λ_tr, over the square of the plasma energy in eV, times 0.97 for how fully 300 K excites the phonons, and times 0.94 for the rest: the current favours the states that scatter least, and the bands change within kT of the Fermi level. The rise with temperature and the value at 77 K are by Ziman's formula, which at 77 K lay 10 to 80% above the full Boltzmann equation in our tests.", "The mean free path isn't scaled to the converged plasma energy, and its convergence with the mesh for the Fermi surface wasn't checked. With an eighth of the points on the mesh for the Fermi surface, the resistivity comes out 3% lower, and the wire's differs by 1%. The full mesh's density of states is within 3% of the converged one. There were 2 runs, in which the phonons' mesh, the k-points and the Fermi surface's mesh stood for supercells of the following widths. At 13, 40 and 99 Å, the Fermi surface wasn't well resolved, and λ was 0.31. The run at 13, 40 and 135 Å gave this result. The phonons' own mesh wasn't refined. The phonons were calculated directly at none of the wavevectors that would double the primitive cell, so an instability there could be missed."]}, "run_times": {"this_property": ["r²SCAN single point (4 atoms, 5×5×5 k-mesh): 3 s on 4 vCPUs (Intel Xeon 6975P-C).", "r²SCAN relaxation, 2 runs (4 atoms, 4 steps): 7 s (9×9×9 k-mesh) and 10 s (15×15×15 k-mesh) on 4 vCPUs (Intel Xeon).", "r²SCAN DFPT electron–phonon coupling with its ground state, Boltzmann resistivity and Eliashberg equations, 2 runs (4 atoms, 9×9×9 k-mesh, 3×3×3 q-mesh): 9.6 min (22×22×22 fine k- and q-mesh) and 11 min (30×30×30 fine k- and q-mesh) on 16 vCPUs (AMD EPYC).", "Together these used 5.6 vCPU-hours."]}}